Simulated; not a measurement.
{"formula": "SrAg2F8", "space_group": "I422", "property": "lattice thermal conductivity", "of": {"temperature_K": 300}, "method": {"name": "the phonons' Boltzmann equation with three-phonon, four-phonon and isotope scattering, and wave-like tunnelling between branches, on forces from r²SCAN", "program": "The DFT code, phono3py 4.13 and FourPhonon 1.3, with our own scripts for the force constants", "known_error": "In our tests near 300 K, some in PBEsol, crystals that were too anharmonic for this method or had imaginary modes came out at 0.3 to 4 times the measured value."}, "notes": ["The crystal is taken as perfectly ordered, and any mixing of its elements on one kind of site, as in a solid solution, would usually lower the conductivity, and greatly if their masses differ widely.", "Wavevectors q are in the reciprocal axes of the conventional cell.", "The remaining notes are on the crystal's structure and ground state.", "In our tests on oxides and fluorides of Cu or Ag that is beyond divalent, the gap in r²SCAN was typically 45 to 65% narrower than HSE06's, which may itself be too wide."], "caution": "Some of these results are doubtful; see the notes after them.", "values": {"conductivity_W_per_m_K": null}, "structure": {"cell": {"a": 5.582, "c": 11.26}, "sites": [["Ag", "4d", 0, 0.5, 0.25], ["Sr", "2a", 0, 0, 0], ["F", "16k", 0.1703, 0.3194, 0.8684]], "relaxed_in": "r²SCAN", "starting_structure": "a calculated one, made by putting other elements into a structure from the Materials Project or the Crystallography Open Database and relaxing it with the learned potential PET-OMat"}, "ground_state": {"method": "r²SCAN", "program": "dft", "energy_above_hull_meV_per_atom": 0, "magnetic_order": "none"}, "notes_on_the_results": {"notes": ["The conductivity isn't settled, since at 300 K the calculated widths of its phonons are on average 14.7% of their frequencies, and we trust this perturbation theory only up to 8%. Without four-phonon scattering, whose calculated rates are unsure once they are so high, the mean width would be 4.4%. The fitted force constants give no imaginary phonon.", "The solution itself came to 0.52 W/(m K), as a mean over directions. That and the figures below may be far off, and count as no values. In our tests, crystals that were too anharmonic mostly came out at 0.4 to 0.9 times their measured conductivities, but CuI at 4 times. The force constants were fitted to the forces in 126 randomly displaced supercells, with Born charges found by perturbation theory with r²SCAN.", "By direction, the solution came to 0.48 W/(m K) in the plane of a and b, and 0.60 along c.", "The heat capacity is 2.22 MJ/(m³ K). In displacements as large as classical thermal motion's, the cubic forces are 19% of the harmonic ones. The strongest bonds set that figure, which says little of a loosely held atom. Over all the modes, most of which carry little heat, the phonons' widths are on average 14.7% of their frequencies, and would be 4.4% without four-phonon scattering. Four-phonon collisions make 55% of the scattering of those that carry the heat.", "Half of the heat is carried by phonons below 65 cm⁻¹, and nine tenths below 234, in a spectrum that reaches 629 and whose widest gap runs from 288 to 473. Half is carried by free paths of over 0.69 nm, in modes that hold 5.4% of the heat capacity. Half is carried by phonons that are faster than 1.2 km/s, and half by those that live longer than 0.66 ps. These medians follow whichever modes still carry the heat, so more scattering can raise them.", "By frequency, in steps of 50 cm⁻¹ from zero, the shares of the heat are 43, 20, 14, 7, 9 and 3%, with 4% above 300. By branch, counted from the lowest at each wavevector, the first 6 carry 16, 15, 13, 5, 4 and 5%, and the other 27 together 43%.", "These are the 8 modes with the largest shares of the heat on this mesh of 810 wavevectors, each with its number of equivalent wavevectors, its frequency, speed and lifetime, and their joint share: branch 3 at q = (0, 0, 1/5), ×2, 22 cm⁻¹, 3.7 km/s, 6.4 ps, 4.2%; branch 3 at q = (1/9, 0, 0), ×4, 19 cm⁻¹, 2.6 km/s, 3.7 ps, 2.8%; branch 1 at q = (1/9, 0, 0), ×4, 12 cm⁻¹, 1.7 km/s, 6.1 ps, 2.0%; branch 2 at q = (1/9, 0, 0), ×4, 14 cm⁻¹, 2.1 km/s, 3.8 ps, 1.8%; branch 3 at q = (1/9, 1/9, 0), ×4, 32 cm⁻¹, 3.2 km/s, 1.9 ps, 1.8%; branch 2 at q = (1/9, 0, 1/5), ×8, 17 cm⁻¹, 1.9 km/s, 2.7 ps, 1.8%; branch 2 at q = (1/9, 1/9, 1/5), ×8, 21 cm⁻¹, 1.8 km/s, 3.0 ps, 1.6%; branch 2 at q = (1/9, 1/9, 0), ×4, 17 cm⁻¹, 1.8 km/s, 4.9 ps, 1.4%. The modes nearest Γ also stand for the longer waves that the mesh misses, so their shares, and those of the lowest frequencies, depend on the mesh. The four-phonon rates are sampled at random, so the lifetime and share of a mode that is scattered mostly that way can be far off.", "It would be 110% higher without four-phonon scattering, the same with one isotope of each element, and the same by relaxation times. Tunnelling between modes gives 62% of it, or 0.32 W/(m K), which is left out of the shares of the heat above. Our own correction for the longest sound waves, which phono3py's mesh samples poorly, gives 3% of the conductivity. In grains of 100 nm, whose walls scatter every phonon, it is 0.51 W/(m K), or 98% as much. That includes 0.32 W/(m K) of tunnelling, which was calculated again with the walls' scattering added to the modes' widths. Of the heat in those grains, tunnelling aside, half is carried below 70 cm⁻¹ and nine tenths below 235, and the lowest three branches carry 41%. With tunnelling, the conductivity within such a grain is 0.47 W/(m K) along a, 0.47 along b and 0.59 along c. Tunnelling isn't calculated again for the mean values without four-phonon scattering and with one isotope of each element, but is held at 0.32 W/(m K).", "By the fitted force constants, the lowest optical mode at Γ is 38 cm⁻¹, moving the atoms mostly along c, with 52% of its kinetic energy on F and 48% on Ag; and the lowest mode of the waves that double the cell, at the zone-boundary point q = (0, 0, 1), is 23 cm⁻¹, with 75% of its kinetic energy on F and 15% on Ag. Under 40 cm⁻¹ the fit can be off by tens of cm⁻¹, and can hide a weak instability. A mode can be low because its atoms are heavy, so these shares needn't show which atom is held most loosely.", "At 300 K its phonons are strongly damped. Heat then also shifts their frequencies, which is left out, and can change the value by a third or more.", "A separate calculation of its harmonic spectrum, by frozen waves, found no imaginary mode at its own wavevectors."]}, "run_times": {"this_property": ["Drawing of randomly displaced supercells: 2 s on 4 vCPUs (AMD EPYC).", "r²SCAN single point, 98 runs: from 6 s (55 atoms, 6 k-points) to 26 s (55 atoms, 24 k-points) on 16 vCPUs (AMD EPYC), summing to 21 min.", "r²SCAN single point, 32 runs: from 16 s (33 atoms, 9 k-points) to 26 s (44 atoms, 2×2×2 k-mesh) on 4 vCPUs (AMD EPYC), summing to 11 min.", "r²SCAN DFPT permittivity and Born charges with their ground state (11 atoms, 5×5×5 k-mesh, further k-points of its own for the field's response): 11 s on 16 vCPUs (AMD EPYC).", "phono3py and FourPhonon, phonon Boltzmann transport with three-phonon scattering and randomly sampled four-phonon processes, after a fit of force constants to given forces (11 atoms, 810 three-phonon q-points): 3.0 min on 16 vCPUs (AMD EPYC).", "Together these used 7.1 vCPU-hours."]}}